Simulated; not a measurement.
{"material": "ErAu on Ge(111)", "family": "metallic compounds on silicon and germanium", "design": {"semiconductor": "Ge", "face": "(111)", "contact": "ErAu"}, "name": "ErAu on Ge(111)", "semiconductor": "Ge", "semiconductor_face": "(111)", "contact": "ErAu", "contact_structure": "relaxed from COD 1510124", "contact_space_group": "Pm-3m", "spin": "none, so any magnetic order is left out", "terminating_element": null, "segregated_element": null, "method": "Periodic cells of alternating semiconductor and contact, each with two interfaces and its own orientation of the contact, which takes the strain. The learned potential PET-MAD chose each cell's endings and arrangement. Our DFT code then relaxed all but the semiconductor's middle in r²SCAN (PAW, 480 eV). A barrier joins r²SCAN's Fermi level to the bulk's HSE06 band edges through the electrostatic potential in that middle, with spin–orbit coupling in the valence edge. It and the interface energy are means of the cell's two interfaces. The interface energy is against the bulk semiconductor and the strained contact, whose strain energy is the learned potential's, at the chemical potentials given, which are in the middle of any range that is left free, and against the pure element for any added atoms. That with no reservoir has each cell at the potentials that favour it least, of those that the two crystals allow. A relaxation has settled once its forces are under 0.12 eV/Å and the next step promises under 0.03 eV, or once they are under 0.35 eV/Å and two steps have gained under 0.03 eV.", "check_against_measurements": {"summary": "This method failed its comparison with measurements on such contacts. Against published barriers of 12 compound contacts on Si and Ge, half of them sputtered nitrides and most with one reading, it was 0.30 eV off (root mean square). The difference between two contacts was 0.36 eV off, which is worse than the 0.26 eV of predicting none, and had the right sign in only 7 of 18 pairs that differ by 0.2 eV or more. Three of the nitrides, including the worst miss, had an amorphous layer at the interface, which the calculation lacks, but it fails without them too. SiGe and interface energies are unchecked. So these values are this method's, and aren't known to be a real contact's.", "properties": {}}, "known_limit": "In the comparison with measurements, six of the seven contacts on Ge whose electron barriers were calculated under 0.35 eV measure 0.49 to 0.60 eV. So a low calculated electron barrier on Ge, or a high one for holes, is probably not a real contact's. Where our DFT code holds a lanthanide's 4f shell in the core, it uses pslibrary's PAW files with an added f projector. That projector was set by agreement with VASP, so a repeat in VASP isn't wholly independent.", "notes": ["the 4f electrons of Er are held in the core, as for a trivalent atom", "every interface is clean and at 0 K; the search lets the outer 3 to 4 Å of each crystal mix, which for a reactive metal can take up most or all of the contact, as that may be only 11 Å thick", "the search is short and can miss the lowest arrangement, and the barriers have no image lowering or band bending", "the k-mesh is shifted to leave out the zone's centre, so states at a band's very edge aren't sampled; a negative barrier means that the Fermi level lies in the band, and its size is rough", "VASP supplied the band edges' small steps from the k-mesh to the true extrema, and the spin–orbit shift", "the learned potential was given Y in place of Er"], "caution": "Some of these results are doubtful; see the notes after them.", "electron_barrier_eV": 0.39, "hole_barrier_eV": 0.26, "hse06_band_gap_eV": 0.65, "interface_energy_J_per_m2": 0.03, "interface_energy_with_no_reservoir_J_per_m2": 0.66, "values_are": "means over the cells", "cells_without_a_result": 0, "barrier_standard_error_eV": 0.09, "barrier_standard_error_is": "from the difference between a cell's two interfaces", "chemical_potentials_against_the_elements_eV": {"Ge": 0.0, "Er": -0.97, "Au": -0.97}, "cells": [{"contact_face": "(210)", "contact_strains_percent": [1.5, -1.7], "area_angstrom2": 55.8, "formula": "Au14Er18Ge54", "electron_barrier_eV": 0.25, "hole_barrier_eV": 0.4, "interface_energy_J_per_m2": 0.0, "depth_of_the_deepest_atom_whose_bonding_differs_from_the_bulks_angstrom": 4.1, "k_mesh": [4, 4, 1], "largest_force_eV_per_angstrom": 0.105, "relaxation_settled": true, "thickest_mixed_layer_angstrom": 2.1, "contact_atoms": 32, "contact_atoms_over_3.6_angstrom_from_the_semiconductors": 10, "structure_from_the_learned_potential": {"lattice_angstrom": [[0.0, 6.951, 0.0], [-8.027, 0.0, 0.0], [-1.691, -2.212, 35.642]], "species": ["Er", "Er", "Au", "Au", "Er", "Au", "Au", "Er", "Ge", "Ge", "Ge", "Er", "Er", "Er", "Ge", "Ge", "Ge", "Ge", "Ge", "Ge", "Ge", "Ge", "Ge", "Ge", "Ge", "Ge", "Ge", "Ge", "Ge", "Ge", "Ge", "Ge", "Ge", "Ge", "Ge", "Ge", "Ge", "Ge", "Ge", "Ge", "Ge", "Ge", "Ge", "Ge", "Ge", "Ge", "Ge", "Ge", "Ge", "Ge", "Ge", "Ge", "Ge", "Ge", "Ge", "Ge", "Ge", "Ge", "Ge", "Ge", "Ge", "Ge", "Er", "Er", "Er", "Ge", "Ge", "Ge", "Er", "Au", "Au", "Er", "Au", "Au", "Er", "Er", "Au", "Au", "Er", "Er", "Au", "Au", "Er", "Er", "Au", "Au"], "cartesian_positions_angstrom": [[-3.364, 4.584, -15.104], [-3.246, 1.126, -15.129], [-5.817, 2.935, -15.198], [-5.811, 6.233, -15.17], [-7.642, 1.107, -13.748], [-1.884, 6.15, -13.156], [-1.663, 3.199, -13.114], [-7.028, 4.559, -12.919], [-4.604, 6.626, -12.81], [-4.587, 2.659, -12.776], [-0.229, 6.41, -11.087], [-2.348, 1.36, -10.998], [-3.537, 4.735, -10.876], [-5.968, 1.163, -10.642], [-6.009, 3.578, -8.908], [-3.982, 6.939, -8.733], [-1.966, 3.444, -8.783], [-0.083, 6.907, -8.617], [-8.009, 4.573, -7.809], [-4.001, 4.596, -7.784], [-6.011, 1.224, -7.772], [-2.05, 1.193, -7.754], [-6.02, 1.158, -5.325], [0.0, 4.634, -5.325], [-2.007, 1.158, -5.325], [-4.013, 4.634, -5.325], [-4.013, 2.317, -4.506], [-6.02, 5.793, -4.506], [0.0, 2.317, -4.506], [-2.007, 5.793, -4.506], [-4.013, 2.317, -2.048], [-6.02, 5.793, -2.048], [0.0, 2.317, -2.048], [-2.007, 5.793, -2.048], [-2.007, 3.476, -1.229], [-4.013, 6.951, -1.229], [-6.02, 3.476, -1.229], [0.0, 6.951, -1.229], [-2.007, 3.476, 1.229], [-4.013, 6.951, 1.229], [-6.02, 3.476, 1.229], [0.0, 6.951, 1.229], [0.0, 4.634, 2.048], [-2.007, 1.158, 2.048], [-4.013, 4.634, 2.048], [-6.02, 1.158, 2.048], [0.0, 4.634, 4.506], [-2.007, 1.158, 4.506], [-4.013, 4.634, 4.506], [-6.02, 1.158, 4.506], [-6.02, 5.793, 5.325], [0.0, 2.317, 5.325], [-2.007, 5.793, 5.325], [-4.013, 2.317, 5.325], [-7.981, 2.277, 7.756], [-4.019, 2.25, 7.771], [-6.034, 5.83, 7.784], [-2.028, 5.854, 7.81], [-1.922, 3.518, 8.618], [-0.045, 0.024, 8.785], [-6.048, 3.483, 8.729], [-4.029, 6.851, 8.906], [-4.071, 2.314, 10.645], [-6.488, 5.691, 10.873], [-7.693, 2.12, 10.995], [-1.791, 4.024, 11.084], [-5.454, 0.815, 12.774], [-5.441, 3.789, 12.81], [-3.01, 5.861, 12.936], [-0.354, 0.279, 13.106], [-0.129, 4.28, 13.145], [-2.394, 2.368, 13.751], [-4.241, 4.187, 15.17], [-4.236, 0.546, 15.196], [-6.803, 2.344, 15.128], [-6.683, 5.839, 15.106], [-1.241, 4.225, 15.868], [-1.237, 0.526, 15.925], [-3.485, 2.373, 17.318], [-3.404, 5.83, 17.397], [-5.869, 4.105, 17.824], [-5.869, 0.632, 17.822], [-0.311, 2.384, 18.238], [-0.226, 5.84, 18.323], [-2.473, 3.997, 19.764], [-2.48, 0.726, 19.711]]}, "structure_relaxed_in_r2scan": {"lattice_angstrom": [[0.0, 6.951, 0.0], [-8.027, 0.0, 0.0], [-1.717, -2.18, 35.424]], "species": ["Er", "Er", "Au", "Au", "Er", "Au", "Au", "Er", "Ge", "Ge", "Ge", "Er", "Er", "Er", "Ge", "Ge", "Ge", "Ge", "Ge", "Ge", "Ge", "Ge", "Ge", "Ge", "Ge", "Ge", "Ge", "Ge", "Ge", "Ge", "Ge", "Ge", "Ge", "Ge", "Ge", "Ge", "Ge", "Ge", "Ge", "Ge", "Ge", "Ge", "Ge", "Ge", "Ge", "Ge", "Ge", "Ge", "Ge", "Ge", "Ge", "Ge", "Ge", "Ge", "Ge", "Ge", "Ge", "Ge", "Ge", "Ge", "Ge", "Ge", "Er", "Er", "Er", "Ge", "Ge", "Ge", "Er", "Au", "Au", "Er", "Au", "Au", "Er", "Er", "Au", "Au", "Er", "Er", "Au", "Au", "Er", "Er", "Au", "Au"], "cartesian_positions_angstrom": [[-3.329, 4.548, -15.073], [-3.217, 1.096, -15.044], [-5.795, 2.921, -15.134], [-5.767, 6.199, -15.096], [-7.683, 1.121, -13.712], [-1.9, 6.09, -13.067], [-1.663, 3.215, -13.071], [-7.061, 4.597, -12.949], [-4.61, 6.703, -12.751], [-4.611, 2.594, -12.727], [-0.17, 6.513, -11.121], [-2.356, 1.388, -11.019], [-3.613, 4.719, -10.911], [-5.954, 1.193, -10.627], [-5.998, 3.572, -8.892], [-3.976, 6.949, -8.717], [-1.995, 3.474, -8.792], [-0.065, 6.903, -8.64], [-8.014, 4.57, -7.811], [-4.006, 4.603, -7.781], [-6.005, 1.219, -7.769], [-2.032, 1.2, -7.77], [-6.02, 1.158, -5.325], [0.0, 4.634, -5.325], [-2.007, 1.158, -5.325], [-4.013, 4.634, -5.325], [-4.013, 2.317, -4.506], [-6.02, 5.793, -4.506], [0.0, 2.317, -4.506], [-2.007, 5.793, -4.506], [-4.013, 2.317, -2.048], [-6.02, 5.793, -2.048], [0.0, 2.317, -2.048], [-2.007, 5.793, -2.048], [-2.007, 3.476, -1.229], [-4.013, 6.951, -1.229], [-6.02, 3.476, -1.229], [0.0, 6.951, -1.229], [-2.007, 3.476, 1.229], [-4.013, 6.951, 1.229], [-6.02, 3.476, 1.229], [0.0, 6.951, 1.229], [0.0, 4.634, 2.048], [-2.007, 1.158, 2.048], [-4.013, 4.634, 2.048], [-6.02, 1.158, 2.048], [0.0, 4.634, 4.506], [-2.007, 1.158, 4.506], [-4.013, 4.634, 4.506], [-6.02, 1.158, 4.506], [-6.02, 5.793, 5.325], [0.0, 2.317, 5.325], [-2.007, 5.793, 5.325], [-4.013, 2.317, 5.325], [-8.001, 2.276, 7.776], [-4.027, 2.259, 7.773], [-6.025, 5.823, 7.784], [-2.018, 5.859, 7.816], [-1.941, 3.524, 8.652], [-0.006, 0.002, 8.798], [-6.056, 3.478, 8.724], [-4.037, 6.858, 8.892], [-4.08, 2.28, 10.637], [-6.415, 5.704, 10.928], [-7.679, 2.081, 11.038], [-1.839, 3.91, 11.142], [-5.416, 0.878, 12.748], [-5.428, 3.713, 12.774], [-2.964, 5.816, 12.994], [-0.339, 0.259, 13.101], [-0.108, 4.333, 13.091], [-2.351, 2.344, 13.741], [-4.27, 4.213, 15.134], [-4.241, 0.547, 15.172], [-6.814, 2.371, 15.074], [-6.707, 5.869, 15.107], [-1.252, 4.272, 15.796], [-1.224, 0.523, 15.907], [-3.501, 2.396, 17.218], [-3.398, 5.846, 17.349], [-5.868, 4.117, 17.748], [-5.871, 0.64, 17.74], [-0.321, 2.388, 18.116], [-0.219, 5.837, 18.251], [-2.464, 3.959, 19.671], [-2.496, 0.76, 19.563]]}}, {"contact_face": "(110)", "contact_strains_percent": [0.3, -1.7], "area_angstrom2": 69.7, "formula": "Au21Er26Ge81", "electron_barrier_eV": 0.6, "hole_barrier_eV": 0.05, "interface_energy_J_per_m2": 0.09, "rough_electron_barriers_at_the_semiconductors_upper_and_lower_faces_from_the_field_in_its_middle_eV": [0.74, 0.46], "k_mesh": [4, 4, 1], "largest_force_eV_per_angstrom": 0.038, "relaxation_settled": true, "thickest_mixed_layer_angstrom": 3.4, "contact_atoms": 47, "contact_atoms_over_3.6_angstrom_from_the_semiconductors": 21, "structure_from_the_learned_potential": {"lattice_angstrom": [[0.0, 6.951, 0.0], [-10.033, -3.476, 0.0], [2.941, -0.937, 41.98]], "species": ["Er", "Er", "Er", "Er", "Au", "Au", "Au", "Au", "Au", "Au", "Au", "Ge", "Er", "Er", "Er", "Er", "Ge", "Ge", "Ge", "Ge", "Ge", "Ge", "Ge", "Ge", "Ge", "Ge", "Ge", "Ge", "Ge", "Ge", "Ge", "Ge", "Ge", "Ge", "Ge", "Ge", "Ge", "Ge", "Ge", "Ge", "Ge", "Ge", "Ge", "Ge", "Ge", "Ge", "Ge", "Ge", "Ge", "Ge", "Ge", "Ge", "Ge", "Ge", "Ge", "Ge", "Ge", "Ge", "Ge", "Ge", "Ge", "Ge", "Ge", "Ge", "Ge", "Ge", "Ge", "Ge", "Ge", "Ge", "Ge", "Ge", "Ge", "Ge", "Ge", "Ge", "Ge", "Ge", "Ge", "Ge", "Ge", "Ge", "Ge", "Ge", "Ge", "Ge", "Ge", "Ge", "Ge", "Ge", "Er", "Er", "Ge", "Ge", "Ge", "Er", "Ge", "Au", "Er", "Er", "Er", "Ge", "Au", "Ge", "Er", "Er", "Er", "Au", "Au", "Au", "Au", "Er", "Er", "Au", "Er", "Au", "Er", "Au", "Er", "Au", "Er", "Au", "Er", "Au", "Er", "Au", "Er", "Au"], "cartesian_positions_angstrom": [[-0.125, 0.436, -17.228], [-0.102, 3.853, -17.117], [-5.075, 3.908, -17.123], [-5.154, 0.437, -17.074], [-2.619, 5.634, -16.807], [-7.665, 2.166, -16.834], [-2.603, 2.158, -16.759], [-7.632, -1.339, -16.739], [-5.026, 2.204, -14.747], [-0.099, 1.97, -14.75], [-5.176, -1.336, -14.729], [-0.072, 5.716, -14.8], [-2.653, 0.378, -14.262], [-7.59, 3.846, -14.267], [-2.409, 3.865, -14.189], [-7.779, 0.384, -14.179], [-5.948, -1.234, -12.117], [-4.059, 2.243, -12.096], [-10.024, -1.231, -12.111], [-1.984, 5.734, -11.894], [-8.017, 2.246, -11.869], [-1.998, 3.384, -11.075], [-5.993, 3.433, -11.08], [-4.016, -0.047, -11.073], [-8.003, -0.103, -11.073], [-10.018, 3.442, -11.062], [-5.999, 3.491, -8.62], [-1.997, 3.465, -8.615], [-4.024, 0.012, -8.614], [-8.022, -0.017, -8.614], [-10.028, -3.458, -8.612], [-10.026, 1.17, -7.801], [-6.023, 1.174, -7.792], [-4.0, 4.645, -7.791], [-2.008, 1.152, -7.783], [-8.014, -2.328, -7.781], [-8.027, -2.317, -5.325], [-4.013, 4.634, -5.325], [-6.02, 1.158, -5.325], [0.0, 4.634, -5.325], [-2.007, 1.158, -5.325], [-6.02, -1.158, -4.506], [-2.007, 5.793, -4.506], [-4.013, 2.317, -4.506], [-8.027, 2.317, -4.506], [0.0, 2.317, -4.506], [-6.02, -1.158, -2.048], [-2.007, 5.793, -2.048], [-4.013, 2.317, -2.048], [-8.027, 2.317, -2.048], [0.0, 2.317, -2.048], [-4.013, 0.0, -1.229], [0.0, 6.951, -1.229], [-2.007, 3.476, -1.229], [-6.02, 3.476, -1.229], [-8.027, 0.0, -1.229], [-4.013, 0.0, 1.229], [0.0, 6.951, 1.229], [-2.007, 3.476, 1.229], [-6.02, 3.476, 1.229], [-8.027, 0.0, 1.229], [-2.007, 1.158, 2.048], [-8.027, -2.317, 2.048], [0.0, 4.634, 2.048], [-4.013, 4.634, 2.048], [-6.02, 1.158, 2.048], [-2.007, 1.158, 4.506], [-8.027, -2.317, 4.506], [0.0, 4.634, 4.506], [-4.013, 4.634, 4.506], [-6.02, 1.158, 4.506], [0.0, 2.317, 5.325], [-6.02, -1.158, 5.325], [-8.027, 2.317, 5.325], [-2.007, 5.793, 5.325], [-4.013, 2.317, 5.325], [-4.03, 2.238, 7.723], [-5.958, -1.141, 7.78], [-7.99, 2.344, 7.815], [-2.079, 5.809, 7.816], [-9.984, -1.19, 7.835], [-2.014, 3.436, 8.562], [-0.028, 6.896, 8.65], [-5.954, 3.503, 8.638], [-7.954, 0.025, 8.668], [-4.029, 0.005, 8.8], [-3.117, 2.628, 10.694], [-0.001, 6.843, 11.14], [-7.658, 0.218, 11.138], [-5.704, 3.497, 11.13], [-0.456, 3.842, 11.55], [-4.772, 0.452, 11.629], [-3.426, 4.871, 11.778], [-8.056, -2.12, 11.748], [-1.743, 1.33, 12.21], [-7.847, 2.426, 13.127], [-4.622, 5.332, 13.936], [-10.09, -2.041, 14.571], [-1.894, 6.232, 14.088], [-2.779, 2.968, 14.469], [-7.423, -0.96, 14.329], [-9.908, 0.715, 14.513], [-4.983, 0.958, 14.733], [-5.938, 3.49, 15.074], [-4.495, -1.218, 16.843], [-9.322, 2.708, 16.701], [-9.789, -0.857, 17.213], [-1.834, 4.62, 17.021], [-2.211, 0.834, 16.702], [-7.129, 4.521, 17.332], [-7.101, 0.61, 16.903], [-4.744, 2.291, 17.467], [-7.13, -0.575, 19.602], [-4.72, 4.601, 19.8], [-2.214, 2.96, 19.67], [-9.729, -2.246, 19.951], [-7.289, 2.855, 19.782], [-4.663, 1.099, 20.1], [-2.115, 6.448, 19.462], [-9.748, 1.131, 19.708], [-9.701, -0.565, 22.359], [-7.205, 4.669, 22.127], [-4.653, 2.877, 22.417], [-2.197, 1.094, 22.126], [-9.744, 2.883, 22.382], [-7.13, 1.063, 22.222], [-4.643, -0.678, 22.415], [-2.137, 4.676, 22.084]]}, "structure_relaxed_in_r2scan": {"lattice_angstrom": [[0.0, 6.951, 0.0], [-10.033, -3.476, 0.0], [2.924, -1.017, 41.572]], "species": ["Er", "Er", "Er", "Er", "Au", "Au", "Au", "Au", "Au", "Au", "Au", "Ge", "Er", "Er", "Er", "Er", "Ge", "Ge", "Ge", "Ge", "Ge", "Ge", "Ge", "Ge", "Ge", "Ge", "Ge", "Ge", "Ge", "Ge", "Ge", "Ge", "Ge", "Ge", "Ge", "Ge", "Ge", "Ge", "Ge", "Ge", "Ge", "Ge", "Ge", "Ge", "Ge", "Ge", "Ge", "Ge", "Ge", "Ge", "Ge", "Ge", "Ge", "Ge", "Ge", "Ge", "Ge", "Ge", "Ge", "Ge", "Ge", "Ge", "Ge", "Ge", "Ge", "Ge", "Ge", "Ge", "Ge", "Ge", "Ge", "Ge", "Ge", "Ge", "Ge", "Ge", "Ge", "Ge", "Ge", "Ge", "Ge", "Ge", "Ge", "Ge", "Ge", "Ge", "Ge", "Ge", "Ge", "Ge", "Er", "Er", "Ge", "Ge", "Ge", "Er", "Ge", "Au", "Er", "Er", "Er", "Ge", "Au", "Ge", "Er", "Er", "Er", "Au", "Au", "Au", "Au", "Er", "Er", "Au", "Er", "Au", "Er", "Au", "Er", "Au", "Er", "Au", "Er", "Au", "Er", "Au", "Er", "Au"], "cartesian_positions_angstrom": [[-0.103, 0.423, -17.118], [-0.098, 3.843, -16.984], [-5.07, 3.926, -17.03], [-5.137, 0.457, -16.953], [-2.631, 5.672, -16.67], [-7.677, 2.135, -16.735], [-2.562, 2.139, -16.697], [-7.618, -1.318, -16.667], [-4.907, 2.27, -14.697], [-0.065, 1.954, -14.674], [-5.235, -1.326, -14.686], [-0.075, 5.738, -14.701], [-2.65, 0.401, -14.203], [-7.554, 3.834, -14.286], [-2.388, 3.892, -14.192], [-7.79, 0.382, -14.171], [-5.965, -1.213, -12.089], [-4.085, 2.267, -12.069], [-10.048, -1.225, -12.08], [-2.008, 5.733, -11.906], [-8.04, 2.266, -11.91], [-2.023, 3.387, -11.08], [-6.023, 3.443, -11.067], [-4.028, -0.038, -11.058], [-8.022, -0.085, -11.087], [-10.04, 3.436, -11.062], [-6.018, 3.49, -8.605], [-2.018, 3.469, -8.604], [-4.02, 0.014, -8.598], [-8.023, -0.008, -8.609], [-10.037, -3.467, -8.608], [-10.035, 1.158, -7.804], [-6.022, 1.166, -7.791], [-4.016, 4.64, -7.789], [-2.007, 1.152, -7.783], [-8.028, -2.325, -7.786], [-8.027, -2.317, -5.325], [-4.013, 4.634, -5.325], [-6.02, 1.158, -5.325], [0.0, 4.634, -5.325], [-2.007, 1.158, -5.325], [-6.02, -1.158, -4.506], [-2.007, 5.793, -4.506], [-4.013, 2.317, -4.506], [-8.027, 2.317, -4.506], [0.0, 2.317, -4.506], [-6.02, -1.158, -2.048], [-2.007, 5.793, -2.048], [-4.013, 2.317, -2.048], [-8.027, 2.317, -2.048], [0.0, 2.317, -2.048], [-4.013, 0.0, -1.229], [0.0, 6.951, -1.229], [-2.007, 3.476, -1.229], [-6.02, 3.476, -1.229], [-8.027, 0.0, -1.229], [-4.013, 0.0, 1.229], [0.0, 6.951, 1.229], [-2.007, 3.476, 1.229], [-6.02, 3.476, 1.229], [-8.027, 0.0, 1.229], [-2.007, 1.158, 2.048], [-8.027, -2.317, 2.048], [0.0, 4.634, 2.048], [-4.013, 4.634, 2.048], [-6.02, 1.158, 2.048], [-2.007, 1.158, 4.506], [-8.027, -2.317, 4.506], [0.0, 4.634, 4.506], [-4.013, 4.634, 4.506], [-6.02, 1.158, 4.506], [0.0, 2.317, 5.325], [-6.02, -1.158, 5.325], [-8.027, 2.317, 5.325], [-2.007, 5.793, 5.325], [-4.013, 2.317, 5.325], [-4.059, 2.242, 7.726], [-5.961, -1.133, 7.785], [-8.011, 2.344, 7.826], [-2.087, 5.836, 7.826], [-10.004, -1.176, 7.844], [-2.047, 3.447, 8.544], [-0.035, 6.914, 8.66], [-5.971, 3.511, 8.636], [-7.964, 0.018, 8.659], [-4.037, 0.016, 8.823], [-3.078, 2.671, 10.725], [-0.022, 6.839, 11.156], [-7.622, 0.23, 11.146], [-5.697, 3.46, 11.129], [-0.393, 3.833, 11.585], [-4.748, 0.482, 11.64], [-3.512, 4.925, 11.72], [-8.116, -2.103, 11.847], [-1.716, 1.363, 12.253], [-7.838, 2.428, 13.097], [-4.54, 5.321, 13.994], [-10.035, -2.039, 14.524], [-1.862, 6.23, 14.072], [-2.695, 2.94, 14.554], [-7.388, -0.981, 14.389], [-9.882, 0.732, 14.492], [-4.94, 0.937, 14.672], [-5.907, 3.411, 15.034], [-4.452, -1.207, 16.84], [-9.323, 2.738, 16.673], [-9.741, -0.846, 17.141], [-1.759, 4.652, 17.031], [-2.248, 0.814, 16.656], [-7.106, 4.525, 17.294], [-7.11, 0.632, 16.869], [-4.766, 2.274, 17.407], [-7.11, -0.589, 19.502], [-4.706, 4.574, 19.668], [-2.197, 2.895, 19.504], [-9.738, -2.267, 19.808], [-7.292, 2.835, 19.67], [-4.616, 1.044, 19.956], [-2.084, 6.406, 19.389], [-9.729, 1.086, 19.608], [-9.706, -0.592, 22.168], [-7.224, 4.668, 21.941], [-4.659, 2.862, 22.187], [-2.182, 1.088, 21.949], [-9.745, 2.853, 22.189], [-7.112, 1.014, 22.077], [-4.638, -0.696, 22.238], [-2.149, 4.618, 21.86]]}}, {"contact_face": "(100)", "contact_strains_percent": [-0.7, -1.7], "area_angstrom2": 97.6, "formula": "Au24Er32Ge111", "electron_barrier_eV": 0.42, "hole_barrier_eV": 0.23, "interface_energy_J_per_m2": 0.09, "rough_electron_barriers_at_the_semiconductors_upper_and_lower_faces_from_the_field_in_its_middle_eV": [0.67, 0.17], "k_mesh": [4, 2, 1], "largest_force_eV_per_angstrom": 0.069, "relaxation_settled": true, "thickest_mixed_layer_angstrom": 3.6, "contact_atoms": 56, "contact_atoms_over_3.6_angstrom_from_the_semiconductors": 29, "structure_from_the_learned_potential": {"lattice_angstrom": [[0.0, 6.951, 0.0], [-14.047, -3.476, 0.0], [-5.048, -0.577, 39.315]], "species": ["Au", "Au", "Au", "Au", "Au", "Au", "Au", "Au", "Er", "Er", "Er", "Er", "Er", "Er", "Er", "Ge", "Ge", "Ge", "Ge", "Ge", "Ge", "Ge", "Ge", "Ge", "Ge", "Ge", "Ge", "Ge", "Ge", "Ge", "Ge", "Ge", "Ge", "Ge", "Ge", "Ge", "Ge", "Ge", "Ge", "Ge", "Ge", "Ge", "Ge", "Ge", "Ge", "Ge", "Ge", "Ge", "Ge", "Ge", "Ge", "Ge", "Ge", "Ge", "Ge", "Ge", "Ge", "Ge", "Ge", "Ge", "Ge", "Ge", "Ge", "Ge", "Ge", "Ge", "Ge", "Ge", "Ge", "Ge", "Ge", "Ge", "Ge", "Ge", "Ge", "Ge", "Ge", "Ge", "Ge", "Ge", "Ge", "Ge", "Ge", "Ge", "Ge", "Ge", "Ge", "Ge", "Ge", "Ge", "Ge", "Ge", "Ge", "Ge", "Ge", "Ge", "Ge", "Ge", "Ge", "Ge", "Ge", "Ge", "Ge", "Ge", "Ge", "Ge", "Ge", "Ge", "Ge", "Ge", "Ge", "Ge", "Ge", "Er", "Ge", "Er", "Ge", "Ge", "Ge", "Er", "Er", "Ge", "Ge", "Ge", "Ge", "Ge", "Er", "Ge", "Er", "Er", "Er", "Ge", "Er", "Ge", "Ge", "Au", "Au", "Au", "Au", "Au", "Au", "Au", "Au", "Er", "Er", "Er", "Er", "Er", "Er", "Er", "Er", "Au", "Au", "Au", "Au", "Au", "Au", "Au", "Au", "Er", "Er", "Er", "Er", "Er", "Er", "Er", "Er"], "cartesian_positions_angstrom": [[-11.273, 1.862, -16.2], [-0.653, 1.887, -16.178], [-4.197, 1.931, -16.098], [-7.874, 1.93, -16.131], [-11.479, -2.055, -16.068], [-0.511, 4.888, -16.13], [-4.186, 4.869, -16.069], [-7.832, 4.87, -16.05], [-9.822, 3.471, -14.154], [-6.01, 3.448, -14.128], [-2.186, 3.481, -14.178], [-12.226, 0.024, -14.178], [-13.838, 3.469, -14.19], [-8.03, -0.034, -14.019], [-3.999, -0.047, -14.006], [-1.945, 5.79, -12.112], [-10.065, -1.155, -12.113], [-6.01, -1.167, -12.057], [-11.988, 2.308, -12.103], [-0.027, 2.304, -12.11], [-7.99, 2.307, -12.025], [-4.015, 2.312, -12.033], [-1.992, 3.481, -11.07], [-12.055, -0.005, -11.084], [-10.016, 3.483, -11.068], [-14.006, 3.472, -11.084], [-6.002, 3.48, -11.026], [-8.038, -0.017, -11.029], [-3.976, -0.016, -11.032], [-1.994, 3.476, -8.618], [-12.04, -0.002, -8.629], [-14.034, 3.474, -8.629], [-10.033, 3.477, -8.617], [-6.013, 3.476, -8.586], [-8.028, -0.005, -8.591], [-3.998, -0.004, -8.593], [-1.99, 1.159, -7.795], [-14.038, 1.161, -7.797], [-12.037, -2.315, -7.796], [-10.039, 1.159, -7.795], [-6.014, 1.153, -7.79], [-8.028, 4.628, -7.787], [-3.999, 4.629, -7.787], [-8.027, 4.634, -5.325], [-4.013, 4.634, -5.325], [-6.02, 1.158, -5.325], [0.0, 4.634, -5.325], [-2.007, 1.158, -5.325], [-10.033, 1.158, -5.325], [-12.04, -2.317, -5.325], [-6.02, -1.158, -4.506], [-2.007, 5.793, -4.506], [-4.013, 2.317, -4.506], [-12.04, 2.317, -4.506], [0.0, 2.317, -4.506], [-8.027, 2.317, -4.506], [-10.033, -1.158, -4.506], [-6.02, -1.158, -2.048], [-2.007, 5.793, -2.048], [-4.013, 2.317, -2.048], [-12.04, 2.317, -2.048], [0.0, 2.317, -2.048], [-8.027, 2.317, -2.048], [-10.033, -1.158, -2.048], [-4.013, 0.0, -1.229], [0.0, 6.951, -1.229], [-2.007, 3.476, -1.229], [-10.033, 3.476, -1.229], [-12.04, 0.0, -1.229], [-6.02, 3.476, -1.229], [-8.027, 0.0, -1.229], [-4.013, 0.0, 1.229], [0.0, 6.951, 1.229], [-2.007, 3.476, 1.229], [-10.033, 3.476, 1.229], [-12.04, 0.0, 1.229], [-6.02, 3.476, 1.229], [-8.027, 0.0, 1.229], [-2.007, 1.158, 2.048], [-12.04, -2.317, 2.048], [0.0, 4.634, 2.048], [-8.027, 4.634, 2.048], [-10.033, 1.158, 2.048], [-4.013, 4.634, 2.048], [-6.02, 1.158, 2.048], [-2.007, 1.158, 4.506], [-12.04, -2.317, 4.506], [0.0, 4.634, 4.506], [-8.027, 4.634, 4.506], [-10.033, 1.158, 4.506], [-4.013, 4.634, 4.506], [-6.02, 1.158, 4.506], [0.0, 2.317, 5.325], [-10.033, -1.158, 5.325], [-12.04, 2.317, 5.325], [-6.02, -1.158, 5.325], [-8.027, 2.317, 5.325], [-2.007, 5.793, 5.325], [-4.013, 2.317, 5.325], [-1.946, 5.771, 7.712], [-8.006, 2.347, 7.78], [-0.043, 2.257, 7.79], [-5.98, -1.194, 7.8], [-12.107, 2.35, 7.793], [-4.048, 2.352, 7.8], [-9.979, -1.124, 7.878], [-3.926, -0.025, 8.548], [-12.086, -0.013, 8.609], [-10.059, 3.44, 8.63], [-7.888, 0.091, 8.743], [-1.998, 3.518, 8.714], [-0.052, 6.923, 8.768], [-6.085, 3.485, 8.78], [-4.169, 3.926, 10.882], [-3.234, -0.207, 10.892], [-1.105, 1.857, 11.042], [-10.418, 2.883, 11.007], [-7.323, 0.836, 11.152], [-12.444, -0.137, 11.037], [-0.428, 5.5, 11.415], [-9.698, -1.0, 11.417], [-12.392, -2.675, 11.788], [-4.969, 1.214, 11.942], [-7.962, 3.238, 11.831], [-6.177, 4.86, 12.872], [-2.034, 3.757, 13.109], [-3.562, -0.725, 13.808], [-1.104, 0.943, 14.017], [-12.97, -0.601, 13.833], [-10.742, 2.86, 13.942], [-7.334, 0.299, 14.022], [-10.16, -0.328, 14.18], [-4.529, 2.736, 14.316], [-0.372, 5.41, 14.368], [-7.656, 3.296, 14.394], [-5.798, 5.019, 15.813], [-2.387, 4.282, 15.904], [-9.331, 4.784, 15.959], [-12.553, -2.536, 16.109], [-9.39, 1.073, 16.25], [-2.527, 1.176, 16.192], [-12.454, 1.299, 16.117], [-5.571, 0.915, 16.325], [-4.087, 2.873, 17.946], [-7.473, 2.921, 17.428], [-10.862, 2.924, 18.018], [-0.466, 6.263, 17.477], [-3.918, -0.813, 17.806], [-7.579, -0.599, 17.952], [-11.062, -0.628, 17.845], [-0.448, 2.813, 17.63], [-2.136, 1.138, 19.444], [-5.774, 1.016, 19.619], [-9.35, 0.872, 19.906], [-12.894, 0.936, 19.745], [-2.043, 4.418, 19.641], [-5.888, 4.631, 19.702], [-9.263, 4.755, 19.892], [-12.851, -2.21, 19.719], [-3.898, 2.781, 21.404], [-7.513, 2.786, 21.263], [-11.084, 2.829, 21.411], [-0.556, 6.346, 21.266], [-4.061, -0.686, 21.38], [-7.481, -0.682, 21.869], [-11.073, -0.658, 21.853], [-0.533, 2.783, 21.764]]}, "structure_relaxed_in_r2scan": {"lattice_angstrom": [[0.0, 6.951, 0.0], [-14.047, -3.476, 0.0], [-5.032, -0.545, 38.931]], "species": ["Au", "Au", "Au", "Au", "Au", "Au", "Au", "Au", "Er", "Er", "Er", "Er", "Er", "Er", "Er", "Ge", "Ge", "Ge", "Ge", "Ge", "Ge", "Ge", "Ge", "Ge", "Ge", "Ge", "Ge", "Ge", "Ge", "Ge", "Ge", "Ge", "Ge", "Ge", "Ge", "Ge", "Ge", "Ge", "Ge", "Ge", "Ge", "Ge", "Ge", "Ge", "Ge", "Ge", "Ge", "Ge", "Ge", "Ge", "Ge", "Ge", "Ge", "Ge", "Ge", "Ge", "Ge", "Ge", "Ge", "Ge", "Ge", "Ge", "Ge", "Ge", "Ge", "Ge", "Ge", "Ge", "Ge", "Ge", "Ge", "Ge", "Ge", "Ge", "Ge", "Ge", "Ge", "Ge", "Ge", "Ge", "Ge", "Ge", "Ge", "Ge", "Ge", "Ge", "Ge", "Ge", "Ge", "Ge", "Ge", "Ge", "Ge", "Ge", "Ge", "Ge", "Ge", "Ge", "Ge", "Ge", "Ge", "Ge", "Ge", "Ge", "Ge", "Ge", "Ge", "Ge", "Ge", "Ge", "Ge", "Ge", "Ge", "Er", "Ge", "Er", "Ge", "Ge", "Ge", "Er", "Er", "Ge", "Ge", "Ge", "Ge", "Ge", "Er", "Ge", "Er", "Er", "Er", "Ge", "Er", "Ge", "Ge", "Au", "Au", "Au", "Au", "Au", "Au", "Au", "Au", "Er", "Er", "Er", "Er", "Er", "Er", "Er", "Er", "Au", "Au", "Au", "Au", "Au", "Au", "Au", "Au", "Er", "Er", "Er", "Er", "Er", "Er", "Er", "Er"], "cartesian_positions_angstrom": [[-11.198, 1.817, -16.145], [-0.68, 1.871, -16.11], [-4.166, 1.93, -15.992], [-7.946, 1.934, -16.063], [-11.564, -2.109, -15.897], [-0.446, 4.85, -15.97], [-4.166, 4.842, -15.924], [-7.879, 4.849, -15.945], [-9.822, 3.486, -14.104], [-6.036, 3.443, -14.087], [-2.183, 3.5, -14.113], [-12.255, 0.044, -14.151], [-13.794, 3.484, -14.155], [-8.039, -0.037, -14.016], [-4.016, -0.063, -13.981], [-1.97, 5.821, -12.091], [-10.063, -1.133, -12.107], [-6.029, -1.132, -12.046], [-12.002, 2.332, -12.066], [-0.034, 2.328, -12.079], [-8.002, 2.33, -12.001], [-4.025, 2.332, -12.008], [-2.003, 3.499, -11.05], [-12.054, 0.005, -11.074], [-10.026, 3.499, -11.049], [-14.027, 3.486, -11.069], [-6.013, 3.5, -11.019], [-8.047, 0.004, -11.02], [-3.995, 0.005, -11.015], [-2.0, 3.484, -8.6], [-12.04, 0.002, -8.616], [-14.038, 3.479, -8.613], [-10.032, 3.484, -8.6], [-6.015, 3.484, -8.578], [-8.029, 0.002, -8.582], [-4.005, 0.002, -8.578], [-1.994, 1.159, -7.79], [-14.039, 1.159, -7.792], [-12.038, -2.316, -7.791], [-10.038, 1.159, -7.791], [-6.017, 1.157, -7.785], [-8.027, 4.631, -7.781], [-4.004, 4.631, -7.78], [-8.027, 4.634, -5.325], [-4.013, 4.634, -5.325], [-6.02, 1.158, -5.325], [0.0, 4.634, -5.325], [-2.007, 1.158, -5.325], [-10.033, 1.158, -5.325], [-12.04, -2.317, -5.325], [-6.02, -1.158, -4.506], [-2.007, 5.793, -4.506], [-4.013, 2.317, -4.506], [-12.04, 2.317, -4.506], [0.0, 2.317, -4.506], [-8.027, 2.317, -4.506], [-10.033, -1.158, -4.506], [-6.02, -1.158, -2.048], [-2.007, 5.793, -2.048], [-4.013, 2.317, -2.048], [-12.04, 2.317, -2.048], [0.0, 2.317, -2.048], [-8.027, 2.317, -2.048], [-10.033, -1.158, -2.048], [-4.013, 0.0, -1.229], [0.0, 6.951, -1.229], [-2.007, 3.476, -1.229], [-10.033, 3.476, -1.229], [-12.04, 0.0, -1.229], [-6.02, 3.476, -1.229], [-8.027, 0.0, -1.229], [-4.013, 0.0, 1.229], [0.0, 6.951, 1.229], [-2.007, 3.476, 1.229], [-10.033, 3.476, 1.229], [-12.04, 0.0, 1.229], [-6.02, 3.476, 1.229], [-8.027, 0.0, 1.229], [-2.007, 1.158, 2.048], [-12.04, -2.317, 2.048], [0.0, 4.634, 2.048], [-8.027, 4.634, 2.048], [-10.033, 1.158, 2.048], [-4.013, 4.634, 2.048], [-6.02, 1.158, 2.048], [-2.007, 1.158, 4.506], [-12.04, -2.317, 4.506], [0.0, 4.634, 4.506], [-8.027, 4.634, 4.506], [-10.033, 1.158, 4.506], [-4.013, 4.634, 4.506], [-6.02, 1.158, 4.506], [0.0, 2.317, 5.325], [-10.033, -1.158, 5.325], [-12.04, 2.317, 5.325], [-6.02, -1.158, 5.325], [-8.027, 2.317, 5.325], [-2.007, 5.793, 5.325], [-4.013, 2.317, 5.325], [-1.955, 5.779, 7.726], [-7.978, 2.382, 7.786], [-0.052, 2.26, 7.8], [-5.981, -1.191, 7.801], [-12.105, 2.352, 7.812], [-4.031, 2.362, 7.8], [-9.987, -1.108, 7.9], [-3.937, -0.016, 8.539], [-12.101, -0.02, 8.622], [-10.038, 3.446, 8.619], [-7.887, 0.109, 8.723], [-1.989, 3.517, 8.757], [-0.06, 6.915, 8.789], [-6.046, 3.498, 8.788], [-4.166, 3.897, 10.911], [-3.255, -0.242, 10.893], [-1.122, 1.797, 11.065], [-10.387, 2.91, 11.003], [-7.37, 0.758, 11.174], [-12.497, -0.185, 11.058], [-0.485, 5.452, 11.41], [-9.79, -0.958, 11.432], [-12.394, -2.718, 11.832], [-5.0, 1.205, 11.943], [-8.001, 3.156, 11.934], [-6.177, 4.788, 12.898], [-2.075, 3.72, 13.096], [-3.595, -0.766, 13.795], [-1.081, 0.808, 13.936], [-13.035, -0.66, 13.828], [-10.776, 2.812, 13.892], [-7.381, 0.189, 13.981], [-10.213, -0.384, 14.277], [-4.539, 2.715, 14.275], [-0.315, 5.36, 14.282], [-7.658, 3.188, 14.474], [-5.793, 5.004, 15.76], [-2.313, 4.204, 15.815], [-9.33, 4.633, 15.953], [-12.51, -2.547, 16.055], [-9.337, 1.165, 16.222], [-2.541, 1.225, 16.066], [-12.42, 1.285, 16.054], [-5.67, 0.953, 16.261], [-4.08, 2.92, 17.787], [-7.457, 2.915, 17.489], [-10.905, 2.9, 17.949], [-0.528, 6.295, 17.216], [-3.955, -0.755, 17.639], [-7.587, -0.635, 17.849], [-11.024, -0.645, 17.713], [-0.407, 2.818, 17.594], [-2.179, 1.151, 19.219], [-5.727, 0.997, 19.454], [-9.34, 0.896, 19.706], [-12.83, 0.935, 19.586], [-2.064, 4.454, 19.453], [-5.862, 4.648, 19.55], [-9.34, 4.808, 19.764], [-12.703, -2.18, 19.635], [-3.888, 2.802, 21.155], [-7.488, 2.837, 21.086], [-11.064, 2.836, 21.266], [-0.556, 6.389, 20.988], [-4.033, -0.681, 21.166], [-7.459, -0.663, 21.589], [-11.065, -0.617, 21.643], [-0.533, 2.797, 21.45]]}}, {"contact_face": "(100)", "contact_strains_percent": [-1.7, -5.4], "area_angstrom2": 69.7, "formula": "Au18Er25Ge79", "electron_barrier_eV": 0.29, "hole_barrier_eV": 0.37, "interface_energy_J_per_m2": -0.06, "rough_electron_barriers_at_the_semiconductors_upper_and_lower_faces_from_the_field_in_its_middle_eV": [0.11, 0.47], "k_mesh": [4, 4, 1], "largest_force_eV_per_angstrom": 0.061, "relaxation_settled": true, "thickest_mixed_layer_angstrom": 2.9, "contact_atoms": 43, "contact_atoms_over_3.6_angstrom_from_the_semiconductors": 24, "structure_from_the_learned_potential": {"lattice_angstrom": [[0.0, 6.951, 0.0], [-10.033, -3.476, 0.0], [1.262, -2.198, 39.949]], "species": ["Au", "Au", "Au", "Au", "Au", "Au", "Er", "Er", "Er", "Er", "Ge", "Ge", "Ge", "Ge", "Ge", "Ge", "Ge", "Er", "Er", "Ge", "Er", "Er", "Ge", "Ge", "Ge", "Ge", "Ge", "Ge", "Ge", "Ge", "Ge", "Ge", "Ge", "Ge", "Ge", "Ge", "Ge", "Ge", "Ge", "Ge", "Ge", "Ge", "Ge", "Ge", "Ge", "Ge", "Ge", "Ge", "Ge", "Ge", "Ge", "Ge", "Ge", "Ge", "Ge", "Ge", "Ge", "Ge", "Ge", "Ge", "Ge", "Ge", "Ge", "Ge", "Ge", "Ge", "Ge", "Ge", "Ge", "Ge", "Ge", "Ge", "Ge", "Ge", "Ge", "Ge", "Ge", "Ge", "Ge", "Ge", "Ge", "Ge", "Ge", "Ge", "Ge", "Ge", "Ge", "Ge", "Ge", "Ge", "Ge", "Ge", "Er", "Er", "Er", "Er", "Er", "Ge", "Au", "Au", "Au", "Au", "Au", "Au", "Er", "Er", "Er", "Er", "Er", "Er", "Au", "Au", "Au", "Au", "Au", "Au", "Er", "Er", "Er", "Er", "Er", "Er"], "cartesian_positions_angstrom": [[-3.429, 3.971, -16.666], [-3.412, -0.032, -16.538], [-9.872, 0.492, -16.274], [-9.935, -3.464, -16.166], [-6.436, 3.709, -16.169], [-6.444, 0.327, -16.137], [-4.257, 2.046, -14.636], [-1.943, 5.26, -14.473], [-8.12, 2.035, -14.212], [-8.789, -1.372, -14.043], [-6.146, 4.159, -13.492], [-6.187, 0.052, -13.336], [-0.251, 6.89, -12.641], [-3.723, -0.03, -12.669], [-0.097, 4.166, -12.424], [-3.849, 4.052, -12.412], [-7.939, 3.561, -11.675], [-1.86, 2.099, -11.469], [-5.546, 1.984, -11.148], [-9.069, -1.122, -10.851], [-6.002, -1.432, -10.698], [-2.025, 5.578, -10.529], [-9.993, -3.421, -8.899], [-4.029, 0.035, -8.773], [-8.053, -0.041, -8.726], [-1.997, 3.362, -8.715], [-5.977, 3.454, -8.622], [-10.048, 1.171, -7.845], [-6.022, 1.122, -7.802], [-1.965, 1.087, -7.793], [-3.976, 4.616, -7.779], [-8.016, -2.352, -7.782], [-8.027, -2.317, -5.325], [-4.013, 4.634, -5.325], [-6.02, 1.158, -5.325], [0.0, 4.634, -5.325], [-2.007, 1.158, -5.325], [-6.02, -1.158, -4.506], [-2.007, 5.793, -4.506], [-4.013, 2.317, -4.506], [-8.027, 2.317, -4.506], [0.0, 2.317, -4.506], [-6.02, -1.158, -2.048], [-2.007, 5.793, -2.048], [-4.013, 2.317, -2.048], [-8.027, 2.317, -2.048], [0.0, 2.317, -2.048], [-4.013, 0.0, -1.229], [0.0, 6.951, -1.229], [-2.007, 3.476, -1.229], [-6.02, 3.476, -1.229], [-8.027, 0.0, -1.229], [-4.013, 0.0, 1.229], [0.0, 6.951, 1.229], [-2.007, 3.476, 1.229], [-6.02, 3.476, 1.229], [-8.027, 0.0, 1.229], [-2.007, 1.158, 2.048], [-8.027, -2.317, 2.048], [0.0, 4.634, 2.048], [-4.013, 4.634, 2.048], [-6.02, 1.158, 2.048], [-2.007, 1.158, 4.506], [-8.027, -2.317, 4.506], [0.0, 4.634, 4.506], [-4.013, 4.634, 4.506], [-6.02, 1.158, 4.506], [0.0, 2.317, 5.325], [-6.02, -1.158, 5.325], [-8.027, 2.317, 5.325], [-2.007, 5.793, 5.325], [-4.013, 2.317, 5.325], [-8.023, 2.314, 7.787], [-0.007, 2.318, 7.785], [-6.016, -1.168, 7.791], [-2.024, 5.79, 7.792], [-4.022, 2.324, 7.801], [-0.009, 6.944, 8.575], [-8.022, -0.009, 8.584], [-4.025, 0.011, 8.626], [-6.032, 3.475, 8.64], [-2.008, 3.477, 8.621], [-0.023, 0.002, 11.017], [-8.008, -0.004, 11.031], [-6.098, 3.492, 11.105], [-1.954, 3.501, 11.077], [-4.041, 0.061, 11.087], [-8.131, -2.287, 12.071], [-9.938, 1.173, 12.044], [-4.025, 4.652, 11.965], [-6.062, 1.176, 12.073], [-2.009, 1.178, 12.022], [-0.242, 6.84, 14.12], [-7.848, -0.094, 14.232], [-4.005, 0.454, 14.255], [-6.64, 3.302, 14.273], [-1.424, 3.288, 14.198], [-3.987, 4.481, 14.463], [-1.903, 5.382, 16.24], [-5.924, -1.543, 16.166], [-8.922, -2.032, 16.173], [-8.926, 1.792, 16.188], [-5.963, 1.32, 16.294], [-1.889, 1.271, 16.27], [-3.894, 3.257, 17.177], [-7.218, 3.356, 18.018], [-0.532, -0.174, 18.536], [-3.947, -0.171, 17.914], [-7.393, -0.195, 18.307], [-0.494, 3.336, 17.808], [-2.426, 1.816, 19.549], [-5.498, 1.639, 19.725], [-8.649, 1.763, 20.172], [-2.433, 4.787, 19.562], [-5.487, -1.973, 19.786], [-8.641, -2.118, 20.238], [-3.911, 3.302, 21.607], [-7.024, 3.27, 22.132], [-0.328, -0.212, 22.375], [-3.644, -0.188, 21.578], [-6.878, -0.166, 21.927], [-0.384, 3.296, 21.478]]}, "structure_relaxed_in_r2scan": {"lattice_angstrom": [[0.0, 6.951, 0.0], [-10.033, -3.476, 0.0], [1.248, -2.19, 39.465]], "species": ["Au", "Au", "Au", "Au", "Au", "Au", "Er", "Er", "Er", "Er", "Ge", "Ge", "Ge", "Ge", "Ge", "Ge", "Ge", "Er", "Er", "Ge", "Er", "Er", "Ge", "Ge", "Ge", "Ge", "Ge", "Ge", "Ge", "Ge", "Ge", "Ge", "Ge", "Ge", "Ge", "Ge", "Ge", "Ge", "Ge", "Ge", "Ge", "Ge", "Ge", "Ge", "Ge", "Ge", "Ge", "Ge", "Ge", "Ge", "Ge", "Ge", "Ge", "Ge", "Ge", "Ge", "Ge", "Ge", "Ge", "Ge", "Ge", "Ge", "Ge", "Ge", "Ge", "Ge", "Ge", "Ge", "Ge", "Ge", "Ge", "Ge", "Ge", "Ge", "Ge", "Ge", "Ge", "Ge", "Ge", "Ge", "Ge", "Ge", "Ge", "Ge", "Ge", "Ge", "Ge", "Ge", "Ge", "Ge", "Ge", "Ge", "Er", "Er", "Er", "Er", "Er", "Ge", "Au", "Au", "Au", "Au", "Au", "Au", "Er", "Er", "Er", "Er", "Er", "Er", "Au", "Au", "Au", "Au", "Au", "Au", "Er", "Er", "Er", "Er", "Er", "Er"], "cartesian_positions_angstrom": [[-3.385, 3.963, -16.537], [-3.39, -0.029, -16.374], [-9.866, 0.529, -16.068], [-10.0, -3.43, -15.799], [-6.391, 3.662, -16.016], [-6.403, 0.407, -15.978], [-4.232, 2.078, -14.51], [-1.968, 5.253, -14.368], [-8.055, 2.041, -14.066], [-8.767, -1.318, -13.884], [-6.131, 4.212, -13.377], [-6.137, 0.062, -13.206], [-0.267, 6.975, -12.705], [-3.689, -0.009, -12.6], [-0.096, 4.247, -12.375], [-3.846, 4.081, -12.357], [-7.953, 3.564, -11.576], [-1.827, 2.132, -11.434], [-5.569, 2.023, -11.121], [-9.041, -1.055, -10.854], [-5.975, -1.41, -10.642], [-2.035, 5.59, -10.46], [-10.004, -3.403, -8.956], [-4.043, 0.03, -8.759], [-8.084, -0.036, -8.712], [-1.991, 3.375, -8.698], [-5.994, 3.453, -8.636], [-10.067, 1.192, -7.833], [-6.036, 1.121, -7.805], [-1.969, 1.081, -7.808], [-3.988, 4.598, -7.782], [-8.038, -2.364, -7.794], [-8.027, -2.317, -5.325], [-4.013, 4.634, -5.325], [-6.02, 1.158, -5.325], [0.0, 4.634, -5.325], [-2.007, 1.158, -5.325], [-6.02, -1.158, -4.506], [-2.007, 5.793, -4.506], [-4.013, 2.317, -4.506], [-8.027, 2.317, -4.506], [0.0, 2.317, -4.506], [-6.02, -1.158, -2.048], [-2.007, 5.793, -2.048], [-4.013, 2.317, -2.048], [-8.027, 2.317, -2.048], [0.0, 2.317, -2.048], [-4.013, 0.0, -1.229], [0.0, 6.951, -1.229], [-2.007, 3.476, -1.229], [-6.02, 3.476, -1.229], [-8.027, 0.0, -1.229], [-4.013, 0.0, 1.229], [0.0, 6.951, 1.229], [-2.007, 3.476, 1.229], [-6.02, 3.476, 1.229], [-8.027, 0.0, 1.229], [-2.007, 1.158, 2.048], [-8.027, -2.317, 2.048], [0.0, 4.634, 2.048], [-4.013, 4.634, 2.048], [-6.02, 1.158, 2.048], [-2.007, 1.158, 4.506], [-8.027, -2.317, 4.506], [0.0, 4.634, 4.506], [-4.013, 4.634, 4.506], [-6.02, 1.158, 4.506], [0.0, 2.317, 5.325], [-6.02, -1.158, 5.325], [-8.027, 2.317, 5.325], [-2.007, 5.793, 5.325], [-4.013, 2.317, 5.325], [-8.021, 2.311, 7.796], [-0.001, 2.316, 7.796], [-6.021, -1.165, 7.798], [-2.02, 5.795, 7.796], [-4.023, 2.318, 7.802], [-0.002, 6.935, 8.59], [-8.021, -0.014, 8.613], [-4.024, -0.001, 8.632], [-6.024, 3.47, 8.64], [-2.01, 3.472, 8.607], [-0.01, -0.006, 11.039], [-8.009, -0.007, 11.074], [-6.081, 3.494, 11.114], [-1.965, 3.498, 11.064], [-4.039, 0.048, 11.107], [-8.103, -2.311, 12.101], [-9.964, 1.145, 12.066], [-4.016, 4.645, 12.001], [-6.056, 1.184, 12.101], [-2.001, 1.178, 12.018], [-0.22, 6.848, 14.11], [-7.919, -0.087, 14.27], [-3.994, 0.458, 14.253], [-6.635, 3.27, 14.304], [-1.507, 3.281, 14.152], [-4.007, 4.498, 14.516], [-1.89, 5.391, 16.112], [-5.947, -1.506, 16.051], [-8.908, -2.07, 16.183], [-8.856, 1.886, 16.17], [-5.92, 1.33, 16.261], [-1.901, 1.283, 16.198], [-3.861, 3.22, 17.171], [-7.102, 3.389, 18.0], [-0.509, -0.171, 18.364], [-3.926, -0.213, 17.809], [-7.41, -0.186, 18.181], [-0.505, 3.367, 17.652], [-2.365, 1.824, 19.4], [-5.489, 1.492, 19.582], [-8.616, 1.808, 19.979], [-2.411, 4.77, 19.395], [-5.504, -1.788, 19.742], [-8.623, -2.133, 20.101], [-3.953, 3.291, 21.336], [-7.056, 3.296, 21.984], [-0.272, -0.211, 22.092], [-3.611, -0.197, 21.367], [-6.952, -0.09, 21.733], [-0.384, 3.327, 21.233]]}}], "notes_on_the_results": {"notes": ["at electron barriers under 0.28 eV the Fermi level is inside r²SCAN's own conduction band, whose electrons may hold the barrier up", "at hole barriers under 0.02 eV the Fermi level is inside r²SCAN's own valence band, whose holes may hold the barrier up", "in all of its cells the two crystals have mixed, so the interface isn't abrupt: the barrier there is that of the mixed layer found, and not of the contact's own crystal and face, and the interface energy includes the heat of that reaction, as far as this thin cell and short search let it go", "the search could add or remove atoms at the chemical potentials given, as if from a reservoir, and the interface energy includes what that gained; had the two crystals been their only source, with pure elements left over, the same cells would give 0.66 J/m², or less if those elements reacted in turn"]}, "run_times": ["structure search with the learned potential PET-MAD, 5 runs (86 to 167 atoms): 502 to 704 s each on 16 vCPUs (AMD EPYC).", "r²SCAN relaxation in our DFT code, 4 runs (86 to 167 atoms): 62 to 562 s each on 16 vCPUs (AMD EPYC, Intel Xeon).", "r²SCAN single point in our DFT code (86 atoms): 666 s on 16 vCPUs (Intel Xeon).", "r²SCAN single point in our DFT code, 2 runs (128 to 167 atoms): 125 to 165 s each on 60 vCPUs (AMD EPYC, Intel Xeon).", "r²SCAN single point in our DFT code (122 atoms): 218 s on 16 vCPUs (AMD EPYC)."]}